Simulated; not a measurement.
{"formula": "LaCu2As2O4Te2", "space_group": "C2/m", "property": "relaxed structure and formation energy", "method": {"name": "r²SCAN", "program": "dft", "known_error": "On oxides and halides in our tests, it missed measured formation enthalpies by 0.07 eV per atom and volumes by 1% on average. Its competing phases and elements may have used one too. Put on one zero, their energies agreed within 0.13 meV per atom in nine of ten, but about one magnetic run in fifty ended in another state."}, "notes": ["A learned potential took the relaxation's first steps, and DFT finished it. No distortion of lower symmetry was looked for, except any that an order of spins or orbitals brings, so the crystal may be unstable against one.", "The values with spin–orbit coupling rest on a further run, with no atom moved. All the others leave it out.", "The hull is built from a list of measured and predicted phases of these elements, in the same method. Most of those were relaxed by a learned potential and then loosely by DFT, which in a few left the potential's cell as it was.", "In our tests the cohesive energies of 22 transition metals missed by 0.4 eV per atom on average, and a compound carries its elements' errors in proportion.", "The states at the Fermi level are averaged over about 0.1 eV.", "Our list of phases has no other structure of this formula, so none was compared."], "values": {"formation_energy_eV_per_atom": -1.378, "energy_above_hull_meV_per_atom": 79, "cohesive_energy_eV_per_atom": 4.41, "band_gap_eV": 0.0, "states_at_fermi_level_per_eV_per_atom": 0.18, "unenhanced_sommerfeld_coefficient_mJ_per_K2_per_mol_of_atoms": 0.43, "density_g_per_cm3": 5.71, "volume_Å3_per_atom": 19.44, "magnetic_order": "none", "formation_energy_with_spin_orbit_eV_per_atom": -1.377, "band_gap_with_spin_orbit_eV": 0.0, "states_at_fermi_level_with_spin_orbit_per_eV_per_atom": 0.18, "dimensions_of_bonding": 3, "is_polar": false, "nearest_neighbours_Å": {"As–O": 1.73, "La–O": 2.46, "Cu–Te": 2.58}, "neighbours": {"La": "8 O (4 at 2.46 and 4 at 2.59 Å) [distorted LaO₈ cube]", "Cu": "4 Te (2 at 2.58 and 2 at 2.64 Å) and 4 Cu (1 at 2.61, 2 at 2.96 and 1 at 3.27 Å) [CuTe₄ tetrahedron, angles 103 to 119°]", "As": "2 O at 1.73 Å (96° apart) and 1 Te at 2.98 Å", "O": "1 As at 1.73 Å and 2 La at 2.46 and 2.59 Å", "Te": "4 Cu (2 at 2.58 and 2 at 2.64 Å) and 1 As at 2.98 Å"}, "lowest_mixture_of_other_formulas": [{"formula": "LaAsO4", "space_group": "P2_1/c", "share_of_atoms": 0.545, "formation_energy_eV_per_atom": -2.608, "structure_is_from": "the Materials Project"}, {"formula": "CuAsTe", "space_group": "Pnma", "share_of_atoms": 0.273, "formation_energy_eV_per_atom": -0.065, "structure_is_from": "the Materials Project"}, {"formula": "CuTe", "space_group": "C2/m", "share_of_atoms": 0.182, "formation_energy_eV_per_atom": -0.091, "structure_is_from": "our own calculations"}], "energy_above_that_mixture_meV_per_atom": 79}, "structure": {"cell": {"a": 5.875, "b": 5.88, "c": 12.494, "beta": 97.83}, "sites": [["La", "2a", 0, 0, 0], ["Cu", "4h", 0, 0.2781, 0.5], ["As", "4i", 0.4678, 0, 0.1902], ["O", "8j", 0.1668, 0.2816, 0.8875], ["Te", "4i", 0.1929, 0, 0.3734]], "relaxed_in": "r²SCAN", "before_relaxation": {"source": "a calculated one from the Alexandria database", "space_group": "C2/m", "cell": {"a": 5.915, "b": 5.863, "c": 12.707, "beta": 97.22}, "sites": [["La", "2a", 0, 0, 0], ["Cu", "4h", 0, 0.2741, 0.5], ["As", "4i", 0.4659, 0, 0.1883], ["O", "8j", 0.1738, 0.2776, 0.8884], ["Te", "4i", 0.1975, 0, 0.3733]]}}, "notes_on_the_results": {"notes": ["Through its 8 O, La shares edges with 4 La. That count leaves out Cu, As and Te.", "The formation energy is relative to double hcp La, fcc Cu, black As (not its usual form), O₂ molecules and trigonal Te.", "The CuTe in the mixture lies 12 meV per atom below a measured form, which is in space group Pmmn (COD 1526237).", "No lower state came from starting with parallel spins.", "Its Fermi level lies about 0.6 eV below a gap of about 0.7 eV, with 1 hole between them for every 11 atoms."]}, "run_times": {"relaxation_and_ground_state": ["The learned potential PET-MAD, first guess at the structure, which DFT may not use (11 atoms): 15 s on 4 vCPUs (Intel Xeon).", "r²SCAN single point (11 atoms, 48 k-points, spin-polarised): 17 s on 4 vCPUs (AMD EPYC).", "r²SCAN single point, 4 runs (11 atoms): from 8 s (256 k-points, light settings) to 18 s (484 k-points) on 16 vCPUs (AMD EPYC), summing to 53 s.", "r²SCAN relaxation (11 atoms, 192 k-points, 6 steps): 15 s on 16 vCPUs (AMD EPYC).", "r²SCAN single point with band energies (11 atoms, 256 k-points, bands at 296 k-points): 23 s on 16 vCPUs (AMD EPYC).", "r²SCAN single point with density of states (11 atoms, 98 k-points, 784-point k-mesh for the density of states): 11 s on 16 vCPUs (AMD EPYC).", "r²SCAN+SOC single point with density of states (11 atoms, 98 k-points, 784-point k-mesh for the density of states): 39 s on 16 vCPUs (AMD EPYC).", "Together these used 40 vCPU-minutes."]}}